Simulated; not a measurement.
{"formula": "Cu2AlBS4", "space_group": "I-4", "property": "point defect", "of": {"defect": "Si on B's site"}, "method": {"name": "DD-RSH-CAM supercell at one k-point, with the atoms held where r²SCAN left them after a search in PBEsol, and corrected for its size", "program": "VASP 6.6.1, with our DFT code for the band gap and the permittivities, and pydefect 0.10.1 for the correction", "known_error": "Seventeen donors' levels were 0.19 eV from measured ones on average, but the six deeper than 0.1 eV were 0.4 off and the worst 1.7."}, "notes": ["Charges from +1 to −1 were calculated, in a supercell of 48 atoms whose images lie 9.5 Å apart. There, at one mean-value k-point, away from Γ, VASP relaxed twelve defect structures with PBEsol, and then, with r²SCAN, the best at each charge that the defect held. A relaxation stops, often at its first step in the second functional, once it is predicted to gain under 4 meV more in the first or 8 meV in the second, and that gain is counted. One that runs out of steps may have up to 50 meV left. The size correction (after Kumagai and Oba) uses a static permittivity of 8.5.", "Only the nearest neighbours are listed, so longer bonds may be left out.", "The remaining notes are on the crystal's structure and ground state.", "r²SCAN puts Cu's and Ag's filled d levels too high, so such a compound's gap is typically 0.6 to 1.1 eV too narrow, and can close."], "values": {"host_band_gap_eV": 3.57, "stable_charges": [1, -1], "transition_levels": [{"charges": "+1/-1", "above_valence_band_eV": 2.85, "below_conduction_band_eV": 0.72}]}, "structure": {"cell": {"a": 5.122, "c": 9.85}, "sites": [["Cu", "2a", 0, 0, 0], ["Cu", "2c", 0, 0.5, 0.25], ["Al", "2b", 0, 0, 0.5], ["B", "2d", 0, 0.5, 0.75], ["S", "8g", 0.2192, 0.2794, 0.6362]], "relaxed_in": "r²SCAN", "starting_structure": "a calculated one, made by putting other elements into a structure from the Materials Project or the Crystallography Open Database and relaxing it with the learned potential PET-OMat"}, "ground_state": {"method": "r²SCAN", "program": "our DFT code", "energy_above_hull_meV_per_atom": 12, "magnetic_order": "none"}, "notes_on_the_results": {"notes": ["VASP then ran DD-RSH-CAM on three of the defect's structures and on the perfect cell, with the atoms held. Those are the states that were stable in r²SCAN or might become so, and the hybrid hasn't tested any other charge. The valence-band top is the perfect cell's highest level, moved by r²SCAN's step from its k-point to the true top, and the gap of 3.6 eV is DD-RSH-CAM's by our DFT code. DD-RSH-CAM's share of exact exchange falls from 100% at short range to 15% at long range, which is the inverse of the crystal's electronic permittivity, and is half way between at 0.4 Å. In our tests DD-RSH-CAM gives Cu₂O its measured gap, but makes those of CuCl, CuBr and CuI 0.5 to 0.8 eV too wide.", "As the Fermi level rises through the gap, the defect's charge goes from +1 to −1. (+1/−1) lies 2.85 eV above the valence-band top and 0.72 eV below the conduction-band bottom. It takes more than one electron at once (negative U), and there the charge 0 lies 0.29 eV higher.", "Counting from the valence-band top, the study from r²SCAN's energies, in HSE06's gap of 3.0 eV, has (+1/−1) at 2.39 eV. That puts (+1/−1) 0.61 eV below HSE06's conduction-band bottom.", "At a charge of +1, it has 4 S at 2.12 Å, where B had 4 S at 1.95 Å. At a charge of −1, it has 3 S at 2.18 to 2.21 Å and 1 Al at 2.54 Å, where B had 4 S at 1.95 Å (of which 1 S is now 3.39 Å away), and lies 1.3 Å off the site."]}, "run_times": {"this_property": ["Our DFT code, r²SCAN DFPT permittivity and Born charges with their ground state (8 atoms, 128 k-points, further k-points of its own for the field's response): 10 s on 16 vCPUs (AMD EPYC).", "Our DFT code, RPA@r²SCAN dielectric matrix at one q-point with its ground state (8 atoms, 9 k-points, 1,160 empty bands, 150 eV screening cutoff): 27 s on 16 vCPUs (AMD EPYC).", "Our DFT code, DD-RSH-CAM single point (8 atoms, 75 k-points): 25 s on 16 vCPUs (AMD EPYC).", "Our DFT code, DD-RSH-CAM's screened stand-in single point with band energies (8 atoms, 75 k-points, bands at 4 k-points): 46 s on 16 vCPUs (AMD EPYC).", "Our DFT code, r²SCAN single point (8 atoms, 75 k-points): 6 s on 4 vCPUs (AMD EPYC).", "Our DFT code, HSE06 single point with band energies (8 atoms, 75 k-points, bands at 4 k-points): 32 s on 16 vCPUs (AMD EPYC).", "Our DFT code, r²SCAN single point with band energies (8 atoms, 128 k-points, bands at 4 k-points): 6 s on 4 vCPUs (AMD EPYC).", "Our DFT code, r²SCAN DFPT Γ-point phonons, permittivity and Born charges with their ground state (8 atoms, 128 k-points, further k-points of its own for the field's response): 17 s on 16 vCPUs (AMD EPYC).", "pydefect, finite-size charge corrections, 18 runs: 2 to 4 s each on 4 vCPUs (AMD EPYC), summing to 46 s.", "Its runs, timed or not, include those on the perfect crystal, and the semilocal search for the defect's structures."]}}